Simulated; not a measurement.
{"formula": "Hg3SeS2", "space_group": "Cc", "property": "surface energy and work function", "of": {"face": "(0 0 1)", "terminations": ["SeS2, with 3 Hg at 0.86 Å beneath it as cut", "3 Hg, with SeS2 at 0.86 Å beneath it as cut"]}, "method": {"name": "r²SCAN+rVV10 on a slab", "program": "dft", "known_error": "In our r²SCAN tests, work functions were 0.2 eV too low on average and up to 0.7 (37 faces of 16 crystals), and five elements' mean surface energies within 21% of measurement; compounds' are untested."}, "notes": ["The surface stress is rough: in our test on one face of a metal, it went from 0.8 to 1.9 N/m with the mesh and the thickness.", "The cut breaks 4.3 Hg–S (2.55 to 2.56 Å) and 2.2 Hg–Se (2.65 Å) bonds per nm², for the two new faces together.", "The slab's two sides differ, so its energy and stress are their means, and any pair of numbers is in the order of the terminations.", "The slab is bare and stoichiometric. A learned potential (PET-OMat) chose its cut and starting positions, from which r²SCAN+rVV10 relaxed it, with its middle held. A reconstruction may have been missed, and no other thickness was tried.", "The values leave out spin–orbit coupling."], "caution": "Some of these results are doubtful; see the notes after them.", "values": {"mean_surface_energy_J_per_m2": 0.6, "work_function_eV": [6.67, 4.67], "mean_tensile_surface_stress_averaged_over_directions_N_per_m": 0.7, "outer_atoms_move_out_from_slab_middle_A": [{"S": -0.07, "Se": 0.11}, {"Hg": {"least": -0.73, "greatest": 1.78}}]}, "structure": {"cell": {"a": 7.319, "b": 12.686, "c": 7.314, "beta": 109.46}, "sites": [["Hg", "4a", 0, 0.0821, 0], ["Hg", "4a", 0.0131, 0.2441, 0.5035], ["Hg", "4a", 0.0138, 0.4093, 0.0145], ["Se", "4a", 0.3844, 0.0843, 0.1299], ["S", "4a", 0.3835, 0.2535, 0.632], ["S", "4a", 0.3836, 0.4171, 0.1302]], "relaxed_in": "r²SCAN+rVV10", "starting_structure": "a calculated one from the Alexandria database", "slab": {"atoms": 48, "thickness_A": 13.8, "surface_cell": {"a": 7.32, "b": 12.68, "gamma": 90.0}}}, "ground_state": {"method": "r²SCAN+rVV10", "program": "dft", "energy_above_hull_meV_per_atom": 38, "magnetic_order": "none"}, "notes_on_the_results": {"notes": ["Relaxing forms new Hg–Se bonds of 2.73 Å in place of severed ones, and doubles the face's cell.", "It moves Hg atoms by up to 2.7 Å, so the values are of a face that has rearranged, and may no longer end as it was cut.", "Another cut of this face gives 0.66 J/m², as the mean of its two sides.", "The remaining notes are on the crystal's structure and ground state.", "The ground state's bands, in r²SCAN+rVV10, touch or overlap only slightly, and that functional can close a real gap."]}, "run_times": {"this_property": ["The learned potential PET-OMat, first guess at the structure, which DFT may not use (12 atoms): 17 s on 4 vCPUs (Intel Xeon).", "The learned potential PET-OMat, screening and relaxations of candidate slabs, 3 runs (at most 112 atoms): from 76 s (1 face) to 4.1 min (15 faces) on 16 vCPUs (AMD EPYC), summing to 7.9 min.", "r²SCAN+rVV10 relaxation in a fixed cell (24 atoms, 25 k-points, cell with vacuum, 7 steps): 6 s on one H100 GPU.", "r²SCAN+rVV10 single point, 2 runs: 5 s (24 atoms, 64 k-points, cell with vacuum) and 6 s (12 atoms, 704 k-points) on one H100 GPU.", "r²SCAN+rVV10 relaxation in a fixed cell, 4 runs (cell with vacuum): from 57 s (24 atoms, 25 k-points, 6 steps) to 3.5 min (48 atoms, 15 k-points, 15 steps) on 16 vCPUs (AMD EPYC), summing to 8.6 min.", "r²SCAN+rVV10 single point, 7 runs: from 50 s (24 atoms, 64 k-points, cell with vacuum) to 2.8 min (48 atoms, 40 k-points, cell with vacuum) on 16 vCPUs, summing to 12 min.", "r²SCAN+rVV10 single point with band energies, 2 runs (24 atoms, 64 k-points, bands at 20 k-points, cell with vacuum): 64 s to 2.4 min each on 16 vCPUs.", "Together these used 8.6 vCPU-hours and 17 s of an H100.", "These runs were for 5 cuts of its faces together."]}}